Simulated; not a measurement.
{"formula": "Ba7Ru4O15Cl2", "space_group": "R-3m", "property": "relaxed structure and formation energy", "method": {"name": "r²SCAN", "program": "dft", "known_error": "On oxides and halides in our tests, it missed measured formation enthalpies by 0.07 eV per atom and volumes by 1% on average. Its competing phases and elements may have used any of our builds. Put on one zero, their energies agreed within 0.13 meV per atom in nine of ten, but about one magnetic run in fifty ended in another state."}, "notes": ["The hull is built from a list of measured and predicted phases of these elements, in the same method. Most of those were relaxed by a learned potential and then loosely by DFT, which in a few left the potential's cell as it was.", "In our tests the cohesive energies of 22 transition metals missed by 0.4 eV per atom on average, and a compound carries its elements' errors in proportion.", "The states at the Fermi level are averaged over about 0.1 eV.", "A label such as Ba1 counts that element's sites, in the structure's order.", "The formation energy is relative to bcc Ba, hcp Ru, O₂ molecules and Cl₂ molecules.", "Our list of phases has no other structure of this formula, so none was compared.", "Without a U, r²SCAN can turn an insulating oxide or halide with moments into a metal.", "The calculation leaves out spin–orbit coupling, which is strong on Ru, and can change or remove the moments, and with them the order and any gap.", "r²SCAN can give a metal moments that are too large, or that the real one lacks, and can choose the wrong order."], "caution": "Some of these results are doubtful; see the notes after them.", "values": {"formation_energy_eV_per_atom": -2.283, "energy_above_hull_meV_per_atom": 0, "cohesive_energy_eV_per_atom": 5.31, "band_gap_eV": 0.0, "states_at_fermi_level_per_eV_per_atom": 0.08, "unenhanced_sommerfeld_coefficient_mJ_per_K2_per_mol_of_atoms": 0.19, "density_g_per_cm3": 5.51, "volume_Å3_per_atom": 18.04, "magnetic_order": "ferrimagnetic", "kind_of_order_is_decided_in_this_method": false, "net_moment_μB_per_formula_unit": 2.0, "dimensions_of_bonding": 3, "is_polar": false, "nearest_neighbours_Å": {"Ru–O": 1.87, "Ba–O": 2.54, "Ba–Cl": 3.16}, "neighbours": {"Ba1": "12 O (6 at 2.90 and 6 at 2.99 Å) [BaO₁₂ cuboctahedron]", "Ba2": "9 O (3 at 2.68 and 6 at 2.93 Å) and 1 Cl at 3.16 Å", "Ba3": "3 O at 2.54 Å and 4 Cl (1 at 3.23 and 3 at 3.47 Å)", "Ba4": "12 O (3 at 2.89, 6 at 2.91 and 3 at 2.95 Å) [BaO₁₂ anticuboctahedron]", "Ru1 and Ru2": "6 O at 1.87 to 2.08 Å [RuO₆ octahedron, uneven bonds, angles 79 to 96°]", "O1": "2 Ru at 1.99 Å (180° apart) and 4 Ba (2 at 2.90 and 2 at 2.95 Å)", "O2": "2 Ru at 2.00 and 2.08 Å (83° apart) and 4 Ba (1 at 2.68, 2 at 2.91 and 1 at 2.99 Å)", "O3": "1 Ru at 1.87 Å and 4 Ba (1 at 2.54, 1 at 2.89 and 2 at 2.93 Å)", "Cl": "5 Ba (1 at 3.16, 1 at 3.23 and 3 at 3.47 Å)"}, "shortest_distances_of_other_pairs_Å": {"Ru–Ru": 2.71, "Ba–Ru": 3.4, "Ba–Ba": 3.85}, "lowest_mixture_of_other_formulas": [{"formula": "Ba5Ru2O9Cl2", "space_group": "P6_3/mmc", "share_of_atoms": 0.643, "formation_energy_eV_per_atom": -2.412, "structure_is_from": "the Materials Project"}, {"formula": "BaRuO3", "space_group": "P6_3/mmc", "share_of_atoms": 0.357, "formation_energy_eV_per_atom": -2.047, "structure_is_from": "the Materials Project"}], "energy_above_that_mixture_meV_per_atom": -2}, "measured": ["Measured at an unlisted temperature: a = 5.779 Å and c = 51.673 Å (Acta Chemica Scandinavica, 1991; COD 2002551). The relaxed volume is 1.4% larger. In the measured cell, the relaxed fractional coordinates put every atom within 0.21 Å of its measured place. One Ba atom's nearest Cl in the measured crystal lies at 2.99 Å, and in the relaxed one those two lie 3.16 Å apart. One Ba atom's 3 nearest O in the measured crystal lie at a mean of 2.66 Å, and in the relaxed one the same atoms lie at a mean of 2.54 Å. Either the calculation or the measurement may be at fault, since published coordinates are often much less sure than the cell.", "Measured: volume 17.79 Å³/atom (diffraction)."], "structure": {"cell": {"a": 5.807, "c": 51.894}, "sites": [["Ba", "3a", 0, 0, 0], ["Ba", "6c", 0, 0, 0.0833], ["Ba", "6c", 0, 0, 0.2064], ["Ba", "6c", 0, 0, 0.2866], ["Ru", "6c", 0, 0, 0.3539], ["Ru", "6c", 0, 0, 0.4061], ["O", "9e", 0.5, 0, 0], ["O", "18h", 0.1515, 0.8485, 0.6212], ["O", "18h", 0.1604, 0.8396, 0.4245], ["Cl", "6c", 0, 0, 0.1441]], "relaxed_in": "r²SCAN", "before_relaxation": {"source": "a measured one from the Crystallography Open Database", "space_group": "R-3m", "cell": {"a": 5.779, "c": 51.673}, "sites": [["Ba", "3a", 0, 0, 0], ["Ba", "6c", 0, 0, 0.0844], ["Ba", "6c", 0, 0, 0.2025], ["Ba", "6c", 0, 0, 0.2858], ["Ru", "6c", 0, 0, 0.3539], ["Ru", "6c", 0, 0, 0.4067], ["O", "9e", 0.5, 0, 0], ["O", "18h", 0.1503, 0.8497, 0.6216], ["O", "18h", 0.1627, 0.8373, 0.4247], ["Cl", "6c", 0, 0, 0.1422]]}}, "notes_on_the_results": {"notes": ["DFT reaches this structure both by itself and after a learned potential has taken the relaxation's first steps. No distortion of lower symmetry was looked for, except any that an order of spins or orbitals brings, so the crystal may be unstable against one.", "Through its 3 to 12 O and 0 to 4 Cl, each Ba shares faces with 4 to 8 Ba and 0 to 7 Ru, edges with 0 to 3 Ba, and corners with 6 to 9 Ba and 0 to 6 Ru. Through its 6 O, Ru1 shares faces with 7 Ba and 1 Ru, and corners with 3 Ba and 3 Ru (Ru–O–Ru 180°). Through its 6 O, Ru2 shares faces with 6 Ba and 1 Ru, and corners with 6 Ba.", "The magnetic order is undecided, since the lowest states are too close to rank with confidence.", "The Ru ions lie on a symmetry axis and, by a rough count from the net moment, may have their d level partly filled, and no run started from a Jahn–Teller distortion that alternates from ion to ion. So r²SCAN could have missed a gap that needs such a distortion, or an order of the orbitals or charges."]}, "run_times": {"relaxation_and_ground_state": ["r²SCAN single point, 2 runs (28 atoms, 25 k-points, spin-polarised): 20 to 21 s each on 4 vCPUs (AMD EPYC).", "r²SCAN single point, 24 runs: from 8 s (28 atoms, 100 k-points, light settings) to 45 s (56 atoms, 64 k-points, spin-polarised, light settings) on 16 vCPUs (AMD EPYC), summing to 10 min.", "r²SCAN relaxation, 6 runs (spin-polarised): from 20 s (28 atoms, 49 k-points, 5 steps) to 56 s (56 atoms, 49 k-points, 7 steps) on 16 vCPUs (AMD EPYC), summing to 3.9 min.", "r²SCAN single point (28 atoms, 100 k-points, spin-polarised, light settings): 65 s on 16 vCPUs (AMD EPYC).", "r²SCAN single point with band energies, 2 runs (28 atoms, 200 k-points, spin-polarised): 23 s (bands at 3 k-points) and 48 s (bands at 59 k-points) on 16 vCPUs (AMD EPYC).", "Together these used 4.5 vCPU-hours."]}}